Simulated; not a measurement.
{"series": "Substitutes for C, and its vacancy, at the perfect 60° dislocation (glide set) in diamond", "what_changes": "the defect", "about": "These values are gathered from the members' own records, and the series may have further members that aren't given here. A pair of members is compared in the methods that have both. The methods disagree on it if two put it in opposite orders, each by more than any stated margin, and it's otherwise too close to tell if one is within that margin. Signs are counted likewise. A percentage is null where the mean size is within the margin. Agreement between methods doesn't show that they're right.", "quantities": [{"quantity": "the binding energy at the best place found, with the Fermi level at mid-gap unless a note says otherwise, in eV (positive for attraction)", "methods_and_checks": ["Plane-wave PAW DFT, on periodic arrays of dislocations 1 to 4 nm apart. r²SCAN relaxed the structures, and the other methods are single points. This kind of calculation missed its small check against measurements. In Si, r²SCAN binds neutral O 44% and neutral B 90% more strongly than measured, and neutral Au 53% more weakly, though measurements average over sites. A weaker check of sites, mostly against images of nitride alloys, passed with 9 of 10: in eight cases in GaN, AlN and diamond (four from one experiment) r²SCAN puts the solute on the observed side of the core, as its size alone would, and in GaN it picks the dislocation that gathers more Al, but not the one that gathers more Mg. Binding energies in other hosts, and the charge levels, are unchecked."], "members": [{"member": "vacancy", "note": "Its charge is 0 at the core and −1 in the perfect crystal.", "r²SCAN": 4.29, "HSE06": 4.68, "dielectric-dependent r²SCAN hybrid": 4.28}, {"member": "B", "note": "Its charge is −1 at the core and −1 in the perfect crystal.", "r²SCAN": 1.38, "HSE06": 1.43, "dielectric-dependent r²SCAN hybrid": 1.45}, {"member": "N", "note": "Its charge is 0 at the core and +1 in the perfect crystal.", "r²SCAN": 2.9, "HSE06": 2.69, "dielectric-dependent r²SCAN hybrid": 2.97}, {"member": "O", "r²SCAN": 4.56, "HSE06": 4.63, "dielectric-dependent r²SCAN hybrid": 4.51}, {"member": "Al", "note": "Its charge is −1 at the core and −1 in the perfect crystal.", "r²SCAN": 5.4, "HSE06": 5.43, "dielectric-dependent r²SCAN hybrid": 5.51}, {"member": "Si", "r²SCAN": 4.02, "HSE06": 4.06, "dielectric-dependent r²SCAN hybrid": 4.1}, {"member": "S", "note": "Its charge is 0 at the core and +1 in the perfect crystal.", "r²SCAN": 5.61, "HSE06": 5.43, "dielectric-dependent r²SCAN hybrid": 5.52}, {"member": "Ti", "note": "Its charge is −1 at the core and 0 in the perfect crystal.", "r²SCAN": 6.83, "HSE06": 6.69, "dielectric-dependent r²SCAN hybrid": 6.96}, {"member": "Co", "note": "Its charge is −1 at the core and 0 in the perfect crystal.", "r²SCAN": 4.56, "HSE06": 4.88, "dielectric-dependent r²SCAN hybrid": 5.0}, {"member": "Ni", "note": "Its charge is −1 at the core and −1 in the perfect crystal.", "r²SCAN": 5.7, "HSE06": 5.44, "dielectric-dependent r²SCAN hybrid": 5.59}, {"member": "Ge", "r²SCAN": 4.94, "HSE06": 4.97, "dielectric-dependent r²SCAN hybrid": 5.02}, {"member": "As", "note": "Its charge is 0 at the core and +1 in the perfect crystal.", "r²SCAN": 4.76, "HSE06": 4.53, "dielectric-dependent r²SCAN hybrid": 4.72}, {"member": "Sn", "r²SCAN": 7.87, "HSE06": 7.76, "dielectric-dependent r²SCAN hybrid": 7.94}, {"member": "W", "note": "Its charge is −1 at the core and 0 in the perfect crystal.", "r²SCAN": 8.42, "HSE06": 8.27, "dielectric-dependent r²SCAN hybrid": 8.42}], "agreement": {"margin": 0.03, "all methods": {"on_each_member's_sign": {"agree": 14, "disagree": 0}, "on_each_pair's_order": {"agree": 82, "disagree": 4, "too_close_to_tell": 5}}, "HSE06 against r²SCAN": {"on_each_member's_sign": {"agree": 14, "disagree": 0}, "on_each_pair's_order": {"agree": 83, "disagree": 4, "too_close_to_tell": 4}, "mean_difference": -0.025, "mean_absolute_difference_as_percent_of_the_mean_size": 3.1, "mean_absolute_difference_in_changes_between_members_as_percent_of_their_mean_size": 10.7}, "dielectric-dependent r²SCAN hybrid against r²SCAN": {"on_each_member's_sign": {"agree": 14, "disagree": 0}, "on_each_pair's_order": {"agree": 87, "disagree": 1, "too_close_to_tell": 3}, "mean_difference": 0.0536, "mean_absolute_difference_as_percent_of_the_mean_size": 1.9, "mean_absolute_difference_in_changes_between_members_as_percent_of_their_mean_size": 6.6}}}]}